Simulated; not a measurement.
{"formula": "RbSrCdCl5", "space_group": "C2/c", "property": "spin–orbit splittings at the band edges", "method": {"name": "r²SCAN with spin–orbit coupling", "program": "dft", "known_error": "In our tests on 11 semiconductors with no atom heavier than tellurium, r²SCAN's split-off energies were typically 5% under the measured ones (in Carrier and Wei, arXiv:cond-mat/0403409), while its gaps are usually too narrow, and its spin splittings have had only one test against measurement (Sakano et al., arXiv:1205.3005)."}, "notes": ["The bands, and so the gap, were made self-consistent with spin–orbit coupling, with no atom moved.", "The crystal has an inversion, which with time reversal keeps every level twofold, so no band's spins are split.", "The remaining notes are on the crystal's structure and ground state.", "The gap of a halide in r²SCAN+rVV10 is typically 25 to 35% too narrow, by our tests."], "structure": {"cell": {"a": 9.07, "b": 12.563, "c": 9.943, "beta": 111.56}, "sites": [["Rb", "4e", 0, 0.3503, 0.25], ["Sr", "4a", 0, 0, 0], ["Cd", "4e", 0, 0.6808, 0.25], ["Cl", "4e", 0, 0.0982, 0.25], ["Cl", "8f", 0.1258, 0.2073, 0.6185], ["Cl", "8f", 0.1732, 0.4351, 0.9484]], "relaxed_in": "r²SCAN+rVV10", "starting_structure": "a calculated one from the Alexandria database"}, "values": {"r²SCAN_gap_without_the_coupling_eV": 4.71, "r²SCAN_gap_with_the_coupling_eV": 4.69, "valence_top_at": "Γ", "conduction_bottom_at": "Γ", "valence_spin_splitting_meV": 0, "valence_spin_splitting_coefficient_α_eV_Å": 0, "conduction_spin_splitting_meV": 0, "conduction_spin_splitting_coefficient_α_eV_Å": 0}, "ground_state": {"method": "r²SCAN+rVV10", "program": "dft", "energy_above_hull_meV_per_atom": 95, "magnetic_order": "none"}, "notes_on_the_results": {"notes": ["Without the coupling, neither edge is a threefold level that lies clear of the other bands, so no split-off energy is given."]}, "run_times": {"this_property": ["r²SCAN single point (16 atoms, 3×3×3 k-mesh): 14 s on 4 vCPUs (Intel Xeon).", "r²SCAN single point (16 atoms, 84 k-points): 12 s on 16 vCPUs (Intel Xeon).", "r²SCAN single point with band energies (16 atoms, 3×3×3 k-mesh, bands at 51 k-points): 23 s on 16 vCPUs (Intel Xeon).", "r²SCAN single point with band energies (16 atoms, 3×3×3 k-mesh, bands at 5 k-points): 21 s on 4 vCPUs (Intel Xeon).", "r²SCAN+SOC single point with band energies (16 atoms, 3×3×3 k-mesh, with a search for the band edges over many further k-points): 37 s on 16 vCPUs (Intel Xeon).", "Together these used 22 vCPU-minutes."]}}